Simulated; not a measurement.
{"molecule": "WCl5(OSiMe3)", "what": "The cross section and rate for the ionisation of pentachloro(trimethylsiloxo)tungsten by electrons, with its polarisability, in the gas", "formula": "C3H9Cl5OSiW", "ligands": {"OSiMe3": "trimethylsiloxo"}, "about": "Each species is calculated as one molecule in vacuum, in its lowest form found. Molecules are chosen to fill series, and some have never been made.", "series": ["The ions of WCl5X, in the gas"], "method": {"structure": "The lowest form found of the neutral, a singlet, from starts that the learned potential OrbMol-v2 proposed. It was relaxed in ωB97X-D3(BJ), in PySCF.", "cross_section": "The binary-encounter-Bethe (BEB) model of Kim and Rudd (Phys. Rev. A 50, 3954), a formula with no fitted constant, on the binding and kinetic energies of Hartree–Fock orbitals from PySCF 2.15.1. Those are in def2-TZVP. The level with the largest share (91%) of the orbital that ωB97X-D3(BJ)'s ion lacks is moved to ωB97M-V's vertical ionisation energy, as is any that lies above that, and the others keep Hartree–Fock's energies, which are often too deep. The rates depend strongly on those levels, so they're rougher than the peak. It's the total over all the ions that a collision gives, but leaves out excitation followed by autoionisation. Orbitals of like energies are listed together. Atoms beyond Ne have that basis uncontracted, and SBKJC core potentials, after Huo and Kim (Chem. Phys. Lett. 319, 576). Ionisation from those cores is left out.", "on_G₀W₀'s_levels": "The same sum, on ωB97X-D3(BJ)'s orbitals in that basis, with their binding energies from PySCF's G₀W₀ (density-fitted, by analytic continuation), and with no level moved. Each estimates a band of the photoelectron spectrum, without spin–orbit coupling, though beyond about 20 eV a real band often breaks up into satellites. Levels that DFT puts deeper than 40 eV only keep DFT's energies, and are marked so. A level's make-up is Löwdin's, in the free atoms' orbitals.", "dipole_and_polarisability": "ωB97M-V without its VV10 term, in PySCF, with all electrons in x2c-TZVPPall and diffuse functions. The polarisability is the electronic part alone, from the dipole in small static fields."}, "checks_against_measurements": ["On 1 measured peak cross section of a transition metal's compound, BEB on Hartree–Fock's levels is off by 0.30 Å² (2.0%), but that is too few to judge. BEB on G₀W₀'s levels is off by 9.7%.", "The rates, and the cross sections away from the peak, aren't checked.", "On 23 measured first photoelectron bands of transition metals' compounds (mostly closed shells), G₀W₀ is off by a mean of 0.25 eV (2.6%) and at most 0.7 eV, which passes the limit of 5% that was set beforehand. Their deeper levels aren't checked.", "On 16 measured polarisabilities (of hydrides, halides, three metallocenes and OsO4), ωB97M-V is off by a mean of 0.31 Å³ (3.6%), which passes the limit of 6% that was set beforehand, as do its trends. It had no case like this one, so this counts as unchecked."], "vertical_ionisation_energy_eV": {"ωB97M-V": 10.53, "PBE0-D3(BJ)": 10.1, "r²SCAN-D4": 9.69, "B2GP-PLYP-D3(BJ)": 10.35}, "Hartree–Fock_orbitals_[binding_eV,kinetic_eV,electrons]": [[11.8, 26.6, 6, "moved to the ionisation energy"], [12.4, 31.4, 4], [12.5, 25.7, 4], [12.8, 24.2, 2], [12.9, 27.0, 2], [13.5, 28.8, 4], [14.7, 26.1, 6], [15.2, 26.4, 6], [15.5, 22.6, 2], [15.8, 25.5, 6], [16.7, 24.8, 4], [16.7, 28.2, 2], [17.7, 43.8, 4], [21.1, 48.9, 2], [25.8, 33.0, 4], [27.0, 29.4, 2], [29.6, 16.0, 8], [30.6, 14.3, 2], [37.4, 75.5, 2], [59.9, 50.6, 6], [100.7, 37.2, 2], [305.4, 435.9, 6], [561.4, 794.4, 2]], "BEB_cross_section_Å²": {"12 eV": 0.578, "15 eV": 3.19, "20 eV": 10.5, "30 eV": 20.9, "50 eV": 29.6, "70 eV": 31.3, "100 eV": 30.5, "200 eV": 24.0, "500 eV": 14.0, "1000 eV": 8.46}, "its_peak": {"eV": 74, "Å²": 31.4}, "BEB_rate_coefficient_for_Maxwellian_electrons_m³_per_s": {"kT = 2 eV": {"value": 4.9e-16, "with_the_methods'_highest_and_lowest_ionisation_energies": [4.9e-16, 6.9e-16]}, "kT = 3 eV": {"value": 4.8e-15, "with_the_methods'_highest_and_lowest_ionisation_energies": [4.8e-15, 5.8e-15]}, "kT = 5 eV": {"value": 3.6e-14, "with_the_methods'_highest_and_lowest_ionisation_energies": [3.6e-14, 4e-14]}, "kT = 10 eV": {"value": 2e-13, "with_the_methods'_highest_and_lowest_ionisation_energies": [2e-13, 2.2e-13]}}, "on_G₀W₀'s_levels": {"G₀W₀_levels_[binding_eV,kinetic_eV,electrons,make-up]": [[10.7, 26.9, 6, "97% Cl 3p"], [11.3, 31.6, 4, "56% Cl 3p, 24% C 2p"], [11.5, 24.6, 2, "98% Cl 3p"], [11.5, 27.9, 6, "71% Cl 3p"], [12.2, 29.8, 4, "62% Cl 3p"], [13.2, 27.2, 6, "78% Cl 3p"], [13.9, 23.6, 2, "58% Cl 3p, 30% W 5d"], [14.3, 27.1, 6, "53% C 2p, 34% H 1s"], [14.5, 28.2, 2, "49% C 2p, 26% H 1s"], [14.6, 30.0, 2, "59% Cl 3p, 31% W 5d"], [14.8, 24.1, 2, "70% Cl 3p"], [14.9, 25.4, 4, "55% C 2p, 30% H 1s"], [15.3, 41.4, 4, "48% O 2p, 22% W 5d"], [15.4, 25.1, 2, "51% C 2p"], [18.2, 47.7, 2, "56% O 2p"], [22.8, 33.9, 4, "52% C 2s, 36% H 1s"], [23.7, 29.9, 2, "48% C 2s, 31% H 1s"], [24.6, 16.1, 8, "92% Cl 3s"], [25.3, 14.5, 2, "78% Cl 3s"], [30.8, 75.9, 2, "76% O 2s"], [53.5, 50.4, 6, "97% W 5p", "DFT's"], [89.5, 37.5, 2, "97% W 5s", "DFT's"], [279.6, 435.5, 6, "99% C 1s", "DFT's"], [524.9, 793.8, 2, "100% O 1s", "DFT's"]], "BEB_cross_section_Å²": {"12 eV": 0.835, "15 eV": 4.97, "20 eV": 13.9, "30 eV": 25.8, "50 eV": 34.9, "70 eV": 36.5, "100 eV": 35.0, "200 eV": 27.2, "500 eV": 15.7, "1000 eV": 9.45}, "its_peak": {"eV": 70, "Å²": 36.5}, "BEB_rate_coefficient_for_Maxwellian_electrons_m³_per_s": {"kT = 2 eV": 7.1e-16, "kT = 3 eV": 6.7e-15, "kT = 5 eV": 4.8e-14, "kT = 10 eV": 2.6e-13}, "agreement": "Its first level, at 10.67 eV, is 1% above ωB97M-V's vertical ionisation energy without its spin–orbit shift. Its peak is 16% above that on Hartree–Fock's levels, and its rate at kT = 3 eV is 40% above theirs."}, "in_ωB97M-V": {"dipole_moment_D": 5.27, "mean_polarisability_Å³": 28.6}, "atoms_in_ωB97X-D3(BJ)_Å": "W 0.000 0.000 0.000; Cl 0.866 0.361 -2.098; Cl -2.114 0.261 -0.873; Cl -0.941 -0.345 2.068; Cl -0.220 -2.259 -0.478; Cl 0.130 2.237 0.434; C 4.206 -0.106 1.812; Si 2.993 -1.300 1.077; C 3.571 -2.045 -0.518; C 2.348 -2.534 2.299; O 1.635 -0.346 0.652; H 3.783 0.389 2.700; H 5.123 -0.634 2.119; H 4.487 0.670 1.083; H 3.837 -1.260 -1.243; H 2.785 -2.673 -0.963; H 4.462 -2.672 -0.347; H 1.568 -3.164 1.844; H 3.163 -3.188 2.649; H 1.913 -2.026 3.174", "run_times": ["ωB97X-D3(BJ) relaxations of a neutral species, with its vibrations, and its single points in four functionals and with spin–orbit coupling, and its ions at that structure, its Hartree–Fock orbitals and its dipole in small fields, in PySCF (20 atoms): 3,782 s on 16 vCPUs (AMD EPYC).", "ωB97X-D3(BJ) single points of a neutral and its cation, with the neutral's Hartree–Fock orbitals and G0W0 levels, in PySCF (20 atoms): 650 s on 16 vCPUs (AMD EPYC)."]}